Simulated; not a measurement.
{"fragment": "SiH2CH3", "formula": "SiCH5", "face": "NiSi(010)", "about": "Part of a network of reactions for the thermal atomic layer deposition of NiSi on itself. The slab was cut from the crystal at rev-vdW-DF2's lattice (a = 5.156, b = 3.364, c = 5.600 Å), and is 6.7 Å thick, with its lowest 40% of atoms held and Ni and Si outermost. In rev-vdW-DF2 its surface energy is 16% above that of the lowest face that was tried, (111), at chemical potentials midway between those of the film's equilibria with its two neighbouring solids. In rev-vdW-DF2's tests of this slab with Cl, CO and an adatom, a finer k-mesh than the energies' moved an energy of adsorption by up to 0.01 eV (0.9%), a wider cell (where the site was the same) by 0.05 eV (3.9%), and more held layers by 0.03 eV (2.3%), where the percentages are of those energies' mean size. Large adsorbates in the wide cell also shift the top atoms sideways, by up to 0.5 Å, which those tests don't cover. ", "method": "Plane-wave PAW DFT. rev-vdW-DF2 made the structures and vibrations, from starts that learned potentials proposed, and r²SCAN+rVV10, optB88-vdW and RPBE are single points on those structures. optB88-vdW is close kin to rev-vdW-DF2, so their agreement shows little, and RPBE has no dispersion, so it binds large fragments too weakly. A star marks what is adsorbed. Each fragment is alone in its cell on a clean face, where a film that grows is crowded and rough. Energies are electronic, with no zero-point energy unless they say so. The slab is Ni40Si40, with its lowest 32 atoms held, in a cell of 1.16 nm² by 25 Å, with a dipole correction. Its k-mesh is 2×2 shifted for structures and 3×3 shifted for energies, which are extrapolated from a Gaussian smearing of 0.2 eV. Each energy had a search for lower electronic states. rev-vdW-DF2's also tested for a magnet, and the other methods have spin only where it found one. Free molecules and solids were relaxed in rev-vdW-DF2 too, in cells and meshes of their own, and each method has one cutoff for them and the slab. Atoms count as bonded within 1.22 times the sum of their covalent radii plus 0.1 Å, and hollows of different stacking aren't told apart. Wavenumbers are with the slab held still, so by the reduced mass the stretch of a bond to one of its atoms is too low, by up to about half where that atom is much the lighter.", "search": "The learned potential PET-MAD relaxed 40 starts, which were made by docking it at random sites. It then tried 16 changes to the lowest. Another learned potential relaxed 96 more starts. DFT relaxed 7 of the proposed structures. Its state came from none of those searches' starts, but from a second search or a saddle's descent.", "known_errors": ["Against 9 binding energies of H, O and small molecules on Ru, Rh and Ir, derived from measurements, the mean absolute error was 0.33 eV (29% of the mean size) in rev-vdW-DF2, 0.49 (43%) in r²SCAN+rVV10, 0.33 (29%) in optB88-vdW and 0.29 (25%) in RPBE. In rev-vdW-DF2, all of them were too strong. RPBE's error is mostly that of NH₃ and two alkanes, which it binds too weakly or not at all. In rev-vdW-DF2, 7 differences between them of over 0.2 eV (0.61 on average) were 25% off, and 100% had the right sign. So rev-vdW-DF2 missed our pass mark (0.2 eV and 25%, with differences under 50% off and 85% right in sign). Trends between faces are barely tested. No measured case had a halogen, a precursor or a large ligand, or was on Mo or a compound.", "A random 75 early fragments were searched again, about three times as hard and from another seed. In rev-vdW-DF2 that found a state over 0.1 eV lower (3% of a mean formation energy) in 6 of them, by at most 0.8 eV. The larger ones among them had had about 50 to 65 starts on PET-MAD, where later ones have 112."], "first_starts_that_became_something_else_on_PET-MAD": {"SiHCH3* + H*": 1}, "in_rev-vdW-DF2": {"bonded": "Si to 1 Ni and 2 Si; H to 1 Si; H to 2 Ni", "bonds_to_the_slab_Å": {"Si5–Ni(s)": [2.29], "Si5–Si(s)": [2.34, 2.45], "H6–Si(s)": [1.68], "H7–Ni(s)": [1.62, 1.74]}, "own_bonds_Å": {"C1–H2": 1.1, "C1–H3": 1.1, "C1–H4": 1.1, "C1–Si5": 1.88, "Si5–H6": 1.71}, "bader_charge_e": -0.32, "bader_charges_e": {"C1": -0.71, "H2": 0.04, "H3": 0.03, "H4": 0.04, "Si5": 1.21, "H6": -0.7, "H7": -0.22}, "work_function_eV": {"clean": 5.01, "with_it": 4.47}, "d_band_centre_of_the_bonded_atoms_when_clean_eV": -1.77, "largest_move_of_a_slab_atom_Å": 0.17, "wavenumbers_cm-1": "95 105 131 216 232 315 516 618 685 720 753 767 1073 1217 1306 1395 1397 1423 2945 3026 3036", "poses_and_their_eV_above_it_on_the_structures_mesh": [["Si to 1 Ni and 2 Si; H to 1 Si; H to 2 Ni", 0.0], ["Si to 1 Ni and 1 Si; H to 1 Ni", 0.17], ["Si to 1 Ni and 1 Si; H to 1 Ni", 0.29], ["Si to 2 Ni and 1 Si; H to 1 Ni (×2)", 0.34]], "structure_Å": "C1 0.00 0.00 3.33; H2 -0.75 -0.73 3.67; H3 0.97 -0.22 3.81; H4 -0.33 1.01 3.63; Si5 0.14 -0.04 1.46; H6 0.68 -1.66 1.31; H7 -1.40 1.21 0.96; Si(s) 1.86 0.76 0.09; Si(s) -0.30 -1.93 -0.03; Ni(s) -1.68 -0.11 0.07; Ni(s) -2.27 2.36 -0.02"}, "doubts": ["Some of these results are doubtful; see the notes after them."], "notes_on_the_results": {"doubts": ["It is 0.17 eV higher in rev-vdW-DF2 in the lowest pose found with no bond past the usual limit.", "In DFT 2 of its 7 starts didn't stay whole, and the lowest of those became SiHCH3* + H*, so this minimum may be a high and short-lived one, whose energy is no guide to how strongly the face binds it."]}, "run_times": ["a search for a fragment's poses with the learned potential PET-MAD (87 atoms): 174 s on 16 vCPUs (Intel Xeon).", "relaxations with a learned potential, and not DFT (87 atoms): 17 s on one shared H100.", "rev-vdW-DF2 relaxation of a slab, 8 runs (80 to 87 atoms): 33 to 482 s each on 16 vCPUs (AMD EPYC, Intel Xeon).", "rev-vdW-DF2 single point on a slab, with a search for lower electronic states, 3 runs (80 to 87 atoms): 38 to 545 s each on 16 vCPUs (AMD EPYC, Intel Xeon).", "r²SCAN+rVV10 single point on a slab, with a search for lower electronic states, 2 runs (80 to 87 atoms): 194 to 477 s each on 16 vCPUs (AMD EPYC, Intel Xeon).", "optB88-vdW single point on a slab, with a search for lower electronic states, 2 runs (80 to 87 atoms): 35 to 118 s each on 16 vCPUs (AMD EPYC, Intel Xeon).", "RPBE single point on a slab, with a search for lower electronic states, 2 runs (80 to 87 atoms): 28 to 58 s each on 16 vCPUs (AMD EPYC, Intel Xeon).", "rev-vdW-DF2 force constants of an adsorbate by finite differences in the DFT code, 2 runs (87 atoms): 440 to 473 s each on 16 vCPUs (Intel Xeon)."]}